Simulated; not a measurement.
{"molecule": "BF3(py)", "what": "The cross section and rate for the ionisation of trifluoro(pyridine)boron by electrons, with its polarisability, in the gas", "formula": "C5H5BF3N", "ligands": {"py": "pyridine"}, "about": "Each species is calculated as one molecule in vacuum, in its lowest form found. Molecules are chosen to fill series, and some have never been made.", "series": ["The ions of MF3(py), in the gas", "The ions of B(py)X3, in the gas", "The ions of BF3L (L neutral), in the gas"], "method": {"structure": "The lowest form found of the neutral, a singlet, from starts that the learned potential OrbMol-v2 proposed. It was relaxed in ωB97X-D3(BJ), in PySCF.", "cross_section": "The binary-encounter-Bethe (BEB) model of Kim and Rudd (Phys. Rev. A 50, 3954), a formula with no fitted constant, on the binding and kinetic energies of Hartree–Fock orbitals from PySCF 2.15.1. Those are in def2-TZVP. The level with the largest share (100%) of the orbital that ωB97X-D3(BJ)'s ion lacks is moved to ωB97M-V's vertical ionisation energy, as is any that lies above that, and the others keep Hartree–Fock's energies, which are often too deep. The rates depend strongly on those levels, so they're rougher than the peak. It's the total over all the ions that a collision gives, but leaves out excitation followed by autoionisation. Orbitals of like energies are listed together.", "on_G₀W₀'s_levels": "The same sum, on ωB97X-D3(BJ)'s orbitals in that basis, with their binding energies from PySCF's G₀W₀ (density-fitted, by analytic continuation), and with no level moved. Each estimates a band of the photoelectron spectrum, without spin–orbit coupling, though beyond about 20 eV a real band often breaks up into satellites. Levels that DFT puts deeper than 40 eV only keep DFT's energies, and are marked so. A level's make-up is Löwdin's, in the free atoms' orbitals.", "dipole_and_polarisability": "ωB97M-V without its VV10 term, in PySCF, with all electrons in x2c-TZVPPall and diffuse functions. The polarisability is the electronic part alone, from the dipole in small static fields."}, "checks_against_measurements": ["On 13 measured peak cross sections of main-group molecules (etchants, CO2 and halides of Si, Ga, Ge and Sn), BEB on Hartree–Fock's levels is off by a mean of 1.54 Å² (20.6%), and it misses the limits that were set beforehand (20% in values, 50% in their differences, and 85% of those with the right sign). Its mean signed error is -9.8%, and its largest is 3.71 Å². Its differences between related molecules are 38% off, and 10 of the 11 that are clearly not zero have the right sign. On those 13, BEB on G₀W₀'s levels is off by 22.7%, and misses the limits too. On 7 more (alcohols, oxides of nitrogen and C2H2), which are too few to judge, the two are off by 12.5% and 20.6%, or 16.1% and 19.5% with a rough value for SiMe4.", "The rates, and the cross sections away from the peak, aren't checked.", "On 240 measured photoelectron bands up to 20 eV, of 50 small closed-shell molecules with no metal (matched in order), G₀W₀ is off by a mean of 0.24 eV (1.6%) and at most 1.0 eV, which passes the limit of 3% that was set beforehand. On 58 measured first bands of closed shells, many with heavy atoms, G₀W₀ is off by a mean of 0.15 eV (1.3%) and at most 0.5 eV, which passes the limit of 3% that was set beforehand. Radicals' aren't checked.", "On 16 measured polarisabilities (of hydrides, halides, three metallocenes and OsO4), ωB97M-V is off by a mean of 0.31 Å³ (3.6%), which passes the limit of 6% that was set beforehand, as do its trends. It had no case like this one, so this counts as unchecked."], "vertical_ionisation_energy_eV": {"ωB97M-V": 10.86, "PBE0-D3(BJ)": 10.84, "r²SCAN-D4": 10.65, "B2GP-PLYP-D3(BJ)": 10.97, "CCSD(T)": 11.04}, "Hartree–Fock_orbitals_[binding_eV,kinetic_eV,electrons]": [[10.7, 29.0, 2, "moved to the ionisation energy"], [12.0, 34.0, 2], [14.2, 58.3, 2], [15.4, 48.9, 2], [15.5, 85.3, 2], [15.8, 71.3, 2], [16.1, 80.9, 2], [16.4, 59.1, 2], [16.5, 66.5, 2], [16.8, 81.5, 2], [17.1, 62.5, 2], [17.7, 36.0, 2], [18.8, 41.3, 2], [19.0, 62.5, 2], [19.1, 54.5, 2], [19.3, 72.4, 2], [19.7, 49.3, 2], [20.7, 59.1, 2], [22.0, 45.6, 2], [24.9, 43.0, 4], [29.6, 44.3, 2], [31.1, 44.0, 2], [36.3, 50.6, 2], [41.8, 105.0, 4], [43.1, 97.5, 2], [209.4, 296.9, 2], [307.7, 435.9, 10], [425.8, 601.8, 2], [714.0, 1013.3, 6]], "BEB_cross_section_Å²": {"12 eV": 0.131, "15 eV": 0.757, "20 eV": 2.75, "30 eV": 7.34, "50 eV": 12.2, "70 eV": 14.0, "100 eV": 14.5, "200 eV": 12.6, "500 eV": 7.9, "1000 eV": 4.94}, "its_peak": {"eV": 96, "Å²": 14.5}, "BEB_rate_coefficient_for_Maxwellian_electrons_m³_per_s": {"kT = 2 eV": {"value": 1.2e-16, "with_the_methods'_highest_and_lowest_ionisation_energies": [1.1e-16, 1.3e-16]}, "kT = 3 eV": {"value": 1.3e-15, "with_the_methods'_highest_and_lowest_ionisation_energies": [1.2e-15, 1.3e-15]}, "kT = 5 eV": {"value": 1.1e-14, "with_the_methods'_highest_and_lowest_ionisation_energies": [1e-14, 1.1e-14]}, "kT = 10 eV": {"value": 7.1e-14, "with_the_methods'_highest_and_lowest_ionisation_energies": [7.1e-14, 7.2e-14]}}, "on_G₀W₀'s_levels": {"G₀W₀_levels_[binding_eV,kinetic_eV,electrons,make-up]": [[10.9, 31.5, 2, "97% C 2p"], [11.8, 43.8, 2, "59% C 2p, 25% N 2p"], [12.7, 69.6, 2, "43% F 2p, 29% N 2p"], [13.3, 93.0, 2, "100% F 2p"], [13.9, 84.0, 4, "90% F 2p"], [14.4, 40.8, 2, "59% C 2p, 28% H 1s"], [14.6, 83.1, 4, "96% F 2p"], [14.8, 52.1, 2, "46% C 2p, 30% F 2p"], [15.5, 47.7, 2, "43% C 2p, 31% F 2p"], [16.4, 46.7, 2, "52% C 2p, 25% F 2p"], [16.9, 62.7, 4, "58% F 2p"], [17.0, 53.3, 2, "39% F 2p, 23% C 2p"], [17.4, 38.6, 2, "41% C 2p, 34% H 1s"], [17.7, 43.3, 2, "72% C 2p"], [18.6, 62.3, 2, "48% F 2p"], [19.7, 35.3, 2, "36% C 2p, 21% N 2p"], [22.0, 43.7, 4, "40% C 2p, 29% C 2s"], [25.6, 45.4, 2, "59% C 2s"], [26.6, 45.2, 2, "55% C 2s, 25% C 2p"], [30.9, 51.6, 2, "39% N 2s, 30% C 2s"], [35.7, 105.7, 4, "85% F 2s"], [36.8, 96.4, 2, "77% F 2s"], [188.7, 296.5, 2, "99% B 1s", "DFT's"], [281.6, 435.4, 10, "99% C 1s", "DFT's"], [394.5, 601.3, 2, "99% N 1s", "DFT's"], [672.3, 1012.8, 6, "100% F 1s", "DFT's"]], "BEB_cross_section_Å²": {"12 eV": 0.125, "15 eV": 0.969, "20 eV": 3.86, "30 eV": 9.28, "50 eV": 14.7, "70 eV": 16.5, "100 eV": 16.9, "200 eV": 14.4, "500 eV": 8.99, "1000 eV": 5.59}, "its_peak": {"eV": 92, "Å²": 16.9}, "BEB_rate_coefficient_for_Maxwellian_electrons_m³_per_s": {"kT = 2 eV": 1.5e-16, "kT = 3 eV": 1.6e-15, "kT = 5 eV": 1.4e-14, "kT = 10 eV": 9e-14}, "agreement": "Its first level, at 10.94 eV, is 1% above ωB97M-V's vertical ionisation energy. Its peak is 17% above that on Hartree–Fock's levels, and its rate at kT = 3 eV is 31% above theirs."}, "in_ωB97M-V": {"dipole_moment_D": 8.15, "mean_polarisability_Å³": 11.6}, "atoms_in_ωB97X-D3(BJ)_Å": "B 0.000 0.000 0.000; F 0.374 -1.185 0.596; F 0.351 1.121 0.721; F -1.314 0.019 -0.417; C 1.575 -0.954 -1.864; C 2.294 -0.884 -3.051; C 2.294 0.313 -3.766; C 1.574 1.401 -3.271; C 0.881 1.254 -2.078; N 0.892 0.098 -1.403; H 1.527 -1.852 -1.246; H 2.844 -1.759 -3.403; H 2.852 0.398 -4.702; H 1.547 2.355 -3.800; H 0.301 2.060 -1.625", "run_times": ["ωB97X-D3(BJ) relaxations of a neutral species, with its vibrations, and its single points in four functionals and with spin–orbit coupling, and its ions at that structure, its Hartree–Fock orbitals and its dipole in small fields, in PySCF (15 atoms): 715 s on 8 vCPUs (AMD EPYC).", "ωB97X-D3(BJ) single points of a neutral and its cation, with the neutral's Hartree–Fock orbitals and G0W0 levels, in PySCF (15 atoms): 147 s on 8 vCPUs (AMD EPYC)."]}